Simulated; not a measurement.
{"formula": "Rh8Al", "space_group": "I4/mmm", "property": "orbital make-up of the electronic states", "method": {"name": "r²SCAN, with Löwdin's projections of the states", "program": "our DFT code", "known_error": "In our tests on 61 crystals, our DFT code and VASP agreed within 0.05 eV on a centre and 1 point on a share nine times in ten, but another choice of orbitals often changes a share by 10 to 60% of itself, and typically moves a centre by 0.1 eV, or by 0.3 for an early metal's d and 0.7 for a metal's p."}, "notes": ["Our DFT code projects the states on free atoms' orbitals, made orthogonal by Löwdin's method, and our own script averages over energy, so counts and shares are approximate.", "A shell's centre is the mean energy of the middle 80% of its filled states, over all its element's atoms, and its marks are the means around their 10% and 90% points. Its count includes its share of the bonds, so a formally empty shell has one too.", "Energies are from the Fermi level, and states are counted down to −12 eV, or −17 for Al 3p. A shell may have gaps between its marks, so its centre is a mean and needn't be a level. Weight in a distant band can pull a mark far out, and the centre too.", "Densities of states are of both spins, and are converged to about 5%, except beside narrow peaks and in dips. Those at the Fermi level are averaged over about 0.1 eV, so beside a steep edge they take in its tail.", "The rest of the states lies in shells that aren't named, such as most elements' outer s, or in no orbital, as between the atoms. Most metals' empty p shells aren't projected on, so their neighbours' counts and shares take in part of that weight."], "caution": "The crystal's structure or ground state is in some doubt; see the notes after the results.", "structure": {"cell": {"a": 8.06, "c": 3.807}, "sites": [["Rh", "8h", 0.3332, 0.3332, 0], ["Rh", "8i", 0.332, 0, 0], ["Al", "2a", 0, 0, 0]], "relaxed_in": "r²SCAN", "starting_structure": "a calculated one from the Open Quantum Materials Database"}, "values": {"filled_shells": {"Rh 4d": {"electrons_per_atom": 8.2, "centre_eV": -2.96, "lower_mark_eV": -5.3, "upper_mark_eV": -0.6}, "Al 3p": {"electrons_per_atom": 2.1, "centre_eV": -4.0, "lower_mark_eV": -6.0, "upper_mark_eV": -1.3}}, "states_at_the_fermi_level_per_eV_per_atom": 1.18, "mean_states_per_eV_per_atom_in_ranges_from_the_fermi_level": {"−1.5 to 0 eV": 1.28, "−0.3 to 0 eV": 1.42, "0 to 0.3 eV": 1.27, "0 to 1.5 eV": 0.85}, "shares_at_the_fermi_level_percent": {"Rh 4d": 94, "Al 3p": 1, "the rest": 5}, "states_at_the_fermi_level_per_eV_per_atom_of_its_element": {"Rh 4d": 1.25, "Al 3p": 0.11}}, "ground_state": {"method": "r²SCAN", "program": "our DFT code", "energy_above_hull_meV_per_atom": 72, "magnetic_order": "ferromagnetic", "kind_of_order_is_decided_in_this_method": false}, "notes_on_the_results": {"notes": ["Within 1.5 eV of the Fermi level the density of states, per eV and atom and averaged over about 0.1 eV, is highest (1.46) at −0.20 eV. Within 1.5 eV of the Fermi level it is lowest (0.28) at the upper end of that range.", "The remaining notes are on the crystal's structure and ground state.", "The magnetic order is undecided, since the lowest states are too close to rank with confidence. DFT often gives a metal weak moments that the real one lacks, so this one's may not be real."]}, "run_times": {"this_property": ["Our DFT code, r²SCAN single point with density of states (9 atoms, 10×10×10 k-mesh, 19×19×19 k-mesh for the density of states, spin-polarised): 84 s on 16 vCPUs (AMD EPYC)."]}}